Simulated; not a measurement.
{"formula": "Ba4Mn3CmO12", "space_group": "C2/m", "property": "altermagnetism and spin splitting", "method": {"name": "r²SCAN+U (U = 1.7 eV on Mn)", "program": "dft", "known_error": "Its classing of a given order agreed with a second analysis for all 137 antiferromagnets in our tests, so it is as sure as the calculated order and structure."}, "notes": ["These values belong to the calculated collinear order, which may well not be the real one, and another order would have others.", "In the calculated order, spins are opposed in all of the Mn1–Mn2 pairs at 2.50 Å. An element's sites are numbered as they come in the structure. The real crystal's pattern can be another.", "The values leave out spin–orbit coupling.", "The remaining notes are on the crystal's structure and ground state.", "Nearly all the compounds of Cm from which the hull is built are copies of like elements' compounds, so a missing competing phase is likelier than usual.", "In our tests on oxides, the gap in r²SCAN with a U missed measured ones by 0.5 eV on average, and was about as often too wide as too narrow.", "r²SCAN+U can choose the wrong magnetic order, or give one to a crystal that really has none."], "caution": "The crystal's structure or ground state is in some doubt; see the notes after the results.", "values": {"is_altermagnet": false, "largest_spin_moment_within_a_sphere_μB": 5.44}, "structure": {"cell": {"a": 10.034, "b": 5.837, "c": 10.109, "beta": 109.38}, "sites": [["Ba", "4i", 0.2125, 0, 0.6523], ["Ba", "4i", 0.3725, 0, 0.107], ["Mn", "2a", 0, 0, 0], ["Mn", "4i", 0.0938, 0, 0.262], ["Cm", "2d", 0, 0.5, 0.5], ["O", "4i", 0.0976, 0, 0.867], ["O", "4i", 0.2928, 0, 0.3547], ["O", "8j", 0.0595, 0.2315, 0.3727], ["O", "8j", 0.1179, 0.2191, 0.1232]], "relaxed_in": "r²SCAN+U (U = 1.7 eV on Mn)", "starting_structure": "a guess, made by putting other elements into another crystal's structure, with its cell estimated from like compounds, by learned potentials and a fit to DFT's volumes"}, "ground_state": {"method": "r²SCAN+U", "program": "dft", "energy_above_hull_meV_per_atom": 0, "magnetic_order": "antiferromagnetic", "kind_of_order_is_decided_in_this_method": false}, "notes_on_the_results": {"notes": ["It isn't an altermagnet, since a translation takes one spin's atoms to the other's, which makes the two spins' bands the same at every k-point. None of the orders that were searched is one.", "The remaining notes are on the crystal's structure and ground state.", "The crystal's relaxation began in space group R-3m with 20 atoms in the primitive cell, and didn't keep that symmetry.", "The magnetic order is undecided, since the order that was lowest in rougher runs has no final run on this structure.", "The pattern of the opposed spins is in doubt, since the order that was lowest in rougher runs seems to lack a change of structure by which the ground state gained.", "The ground state's band edges weren't searched for again with spin–orbit coupling, so its gap with that may be too wide."]}}